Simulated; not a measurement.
{"title": "Ga in place of Si, by its depth in Si(111)-2×2 with adatoms", "sort": "surface segregation", "process": "epitaxy on Si from the vapour, or its doping, pretreatment or contamination", "equation": "Ga (deep) + Si (shallow) → Ga (shallow) + Si (deep)", "surface": "Si(111)-2×2 with adatoms: one adatom over a second-layer atom (the T4 site) and one rest atom in each 2×2 unit, as a model of the clean face's larger reconstruction. It is clean.", "series": [{"series": "surface segregation, as the dopant changes (crystal: Si; face: (111)-2×2 with adatoms; cover: none)", "what_changes": "the dopant", "here": "Ga"}, {"series": "surface segregation, as the face changes (dopant: Ga; crystal: Si; cover: none)", "what_changes": "the face", "here": "(111)-2×2 with adatoms"}, {"series": "surface segregation, as the crystal changes (dopant: Ga; face: (111)-2×2 with adatoms; cover: none)", "what_changes": "the crystal", "here": "Si"}], "method": {"slab": "The slab has 10 atomic layers, and was built at the bulk's r²SCAN+rVV10 lattice constants. Its lowest two layers are held, as is the underside's ending of H. The top's reconstruction and cover were chosen, and weren't tested against others. The dopant was relaxed from the lattice's sites. No other form, such as an interstitial, was searched for. For this record DFT relaxed all but the 36 held atoms of the slab's 135 (GaSi₁₂₂H₁₂), in a periodic cell of 13.31 by 13.31 Å at 60° (1.54 nm²) that is 27.5 Å high.", "dft": "Plane-wave PAW DFT in our DFT code, with a cutoff of 510 eV (around which the plane waves fade out), a 2×2 mesh of k-points shifted from Γ by 0.5 and 0.5 of a step, Gaussian smearing of 0.02 eV and a dipole correction. Structures were converged on r²SCAN+rVV10's own forces, to 0.03 eV/Å unless a doubt says otherwise, by our optimiser, in which a learned potential only chooses the next point. Each energy is then a single point with a search for lower electronic states, magnetic ones included. The values in HSE06-D3(BJ), rev-vdW-DF2 and RPBE are such single points on r²SCAN+rVV10's structures, and not those methods' own minima or saddles. RPBE has no dispersion term, so can put a state that dispersion binds, as it does a large adsorbed molecule, far too high.", "search": "Each slab was relaxed by DFT from the built lattice, with no search for rebuilt forms, so a lower form may exist.", "warnings": "The optimiser's points go through the program's interface for dynamics, which can warn of a trajectory's energy whenever the search jumps to an unrelated structure. A real change of electronic state at a given structure shows against its single point, and is then listed as a doubt."}, "known_errors": ["This sort of step missed our check against measurements. Against 6 measured segregation enthalpies on Si(001) and Ge(001), r²SCAN+rVV10 was off by 0.29 eV on average (53% of their mean size), and too low in 4. On the same structures the error was 0.30 eV (53%) in HSE06-D3(BJ), 0.26 eV (47%) in rev-vdW-DF2, 0.28 eV (51%) in RPBE. Of 9 differences over 0.3 eV between those cases, r²SCAN+rVV10 had the right sign in 8, and was off by 0.39 eV (72%) on average. The references are all one laboratory's, from growth that may not have reached equilibrium, and no compound was checked.", "On our structures, mostly of non-metals, VASP's single points repeated 133 of r²SCAN+rVV10's barriers to 0.008 eV on average (1% of their mean size), and 159 reaction energies to 0.012 eV (1%). A finer k-mesh moved such values by under 0.01 eV on average (under 1%), and by 0.17 eV at most.", "Segregation energies can depend more on the k-mesh than that average, where the dopant gives a carrier. A dopant can also give its carrier to the surface's own states, and its energy then needn't have levelled off by the deep reference's layer.", "Energies are electronic ones, extrapolated to no smearing, with no zero-point, thermal or entropy terms and no spin–orbit coupling. They hold for this slab and coverage, and the slab's size wasn't varied for this case."], "doubts": ["Some of these results are doubtful; see the notes after them."], "values": [{"quantity": "segregation energy to an adatom's place", "definition": "The neutral slab's energy with the Ga atom there, less that with it in the sixth atomic layer, so it's negative where the shallower site is favoured. There is one Ga atom to 154 Å² of the face, so neither state is the dilute bulk's. Where a layer has several such sites, the lowest counts.", "eV": {"r²SCAN+rVV10": -1.04, "HSE06-D3(BJ)": -1.19, "rev-vdW-DF2": -1.08, "RPBE": -1.13}, "agreement": "The slab's 3 methods with dispersion agree on the sign, and span 0.15 eV, or 14% of r²SCAN+rVV10's value. RPBE, without dispersion, has the same sign as r²SCAN+rVV10."}, {"quantity": "segregation energy to the top atomic layer (a site that bears an adatom)", "definition": "As for the value before, at this site.", "eV": {"r²SCAN+rVV10": -0.69, "HSE06-D3(BJ)": -0.83, "rev-vdW-DF2": -0.64, "RPBE": -0.67}, "agreement": "The slab's 3 methods with dispersion agree on the sign, and span 0.19 eV, or 28% of r²SCAN+rVV10's value. RPBE, without dispersion, has the same sign as r²SCAN+rVV10."}, {"quantity": "segregation energy to the top atomic layer (a threefold site)", "definition": "As for the value before, at this site.", "eV": {"r²SCAN+rVV10": -0.61, "HSE06-D3(BJ)": -0.75, "rev-vdW-DF2": -0.62, "RPBE": -0.68}, "agreement": "The slab's 3 methods with dispersion agree on the sign, and span 0.14 eV, or 23% of r²SCAN+rVV10's value. RPBE, without dispersion, has the same sign as r²SCAN+rVV10."}, {"quantity": "segregation energy to the second atomic layer", "definition": "As for the value before, at this site.", "eV": {"r²SCAN+rVV10": -0.4, "HSE06-D3(BJ)": -0.46, "rev-vdW-DF2": -0.36, "RPBE": -0.38}, "agreement": "The slab's 3 methods with dispersion agree on the sign, and span 0.10 eV, or 25% of r²SCAN+rVV10's value. RPBE, without dispersion, has the same sign as r²SCAN+rVV10."}, {"quantity": "segregation energy to the third atomic layer", "definition": "As for the value before, at this site.", "eV": {"r²SCAN+rVV10": -0.33, "HSE06-D3(BJ)": -0.39, "rev-vdW-DF2": -0.29, "RPBE": -0.29}, "agreement": "The slab's 3 methods with dispersion agree on the sign, and span 0.10 eV, or 30% of r²SCAN+rVV10's value. RPBE, without dispersion, has the same sign as r²SCAN+rVV10."}], "notes": ["HSE06-D3(BJ)'s values are less sure, since the program warned of the state “Ga in the top atomic layer (a threefold site)” (dispersion reference change)."], "states": {"about": "All of these are r²SCAN+rVV10's, unless a key names another method. An atom's number is its place in the cell, and a bonded neighbour is any atom within about 1.3 times the sum of the covalent radii, which at a saddle can be a mere contact. Bader's charges are left out where their basins were doubtful, and on a slab with covalent bonds between like atoms, where their signs can mislead. Löwdin's are on another scale, and are too positive by the electrons that their orbitals miss, as their mean shows. Atoms' moments are Hirshfeld's. A slab's gap and edges are those of the whole thin slab at its k-points, surface states and underside included, so they aren't the material's own. Those points omit Γ, so they can overstate even the slab's gap, and serve only to compare states. The dipole is the whole cell's, and is positive where its positive end is on top.", "each": [{"state": "Ga in an adatom's place", "formula": "GaSi₁₂₂H₁₂", "forms_relaxed_by_dft": 1, "bonded_neighbours_Å": {"Ga134": "Si4 2.55, Si16 2.55, Si2 2.56, Si6 2.56"}, "loewdin_charges_e": {"Ga134": 0.02, "mean of all atoms": 0.04}, "moments_muB": {"cell": 1.0, "Si3": 0.59}, "gap_eV": {"r²SCAN+rVV10": 0.66, "HSE06-D3(BJ)": 0.97}, "band_edges_from_the_vacuum_eV": {"r²SCAN+rVV10": {"highest_filled": -4.96, "lowest_empty": -4.3}, "HSE06-D3(BJ)": {"highest_filled": -5.06, "lowest_empty": -4.09}}, "dipole_e_Å": -0.13, "positions_Å": "Si2 8.96 0.08 20.83; Si4 12.12 1.92 20.80; Si6 8.96 3.77 20.83; Si16 9.99 1.93 19.70; Ga134 10.02 1.92 22.25"}, {"state": "Ga in the top atomic layer (a site that bears an adatom)", "formula": "GaSi₁₂₂H₁₂", "forms_relaxed_by_dft": 1, "bonded_neighbours_Å": {"Ga6": "Si20 2.42, Si17 2.42, Si134 2.48, Si16 2.60"}, "loewdin_charges_e": {"Ga6": -0.06, "mean of all atoms": 0.04}, "moments_muB": {"cell": 1.0, "Si3": 0.58}, "gap_eV": {"r²SCAN+rVV10": 0.68, "HSE06-D3(BJ)": 0.99}, "band_edges_from_the_vacuum_eV": {"r²SCAN+rVV10": {"highest_filled": -5.0, "lowest_empty": -4.32}, "HSE06-D3(BJ)": {"highest_filled": -5.12, "lowest_empty": -4.13}}, "dipole_e_Å": -0.17, "positions_Å": "Ga6 8.97 3.77 20.74; Si16 10.12 1.71 19.63; Si17 6.63 3.83 20.15; Si20 10.17 5.79 20.20; Si134 10.00 1.92 22.04"}, {"state": "Ga in the top atomic layer (a threefold site)", "formula": "GaSi₁₂₂H₁₂", "forms_relaxed_by_dft": 1, "bonded_neighbours_Å": {"Ga3": "Si15 2.34, Si17 2.34, Si14 2.34"}, "loewdin_charges_e": {"Ga3": 0.09, "mean of all atoms": 0.04}, "moments_muB": {"cell": 1.0, "Si135": 0.34}, "gap_eV": {"r²SCAN+rVV10": 0.21, "HSE06-D3(BJ)": 0.47}, "band_edges_from_the_vacuum_eV": {"r²SCAN+rVV10": {"highest_filled": -4.52, "lowest_empty": -4.3}, "HSE06-D3(BJ)": {"highest_filled": -4.6, "lowest_empty": -4.12}}, "dipole_e_Å": -0.15, "positions_Å": "Ga3 5.55 1.93 20.48; Si14 6.70 -0.08 20.16; Si15 3.23 1.95 20.18; Si17 6.69 3.94 20.18"}, {"state": "Ga in the second atomic layer", "formula": "GaSi₁₂₂H₁₂", "forms_relaxed_by_dft": 2, "bonded_neighbours_Å": {"Ga17": "Si3 2.35, Si7 2.41, Si6 2.41, Si29 2.47"}, "loewdin_charges_e": {"Ga17": -0.24, "mean of all atoms": 0.04}, "moments_muB": {"cell": 1.0, "Si3": 0.58}, "gap_eV": {"r²SCAN+rVV10": 0.75, "HSE06-D3(BJ)": 1.04}, "band_edges_from_the_vacuum_eV": {"r²SCAN+rVV10": {"highest_filled": -4.99, "lowest_empty": -4.23}, "HSE06-D3(BJ)": {"highest_filled": -5.07, "lowest_empty": -4.03}}, "dipole_e_Å": -0.14, "positions_Å": "Si3 5.52 1.88 20.90; Si6 9.01 3.75 20.77; Si7 5.40 5.83 20.77; Ga17 6.65 3.84 20.28; Si29 6.66 3.85 17.80"}, {"state": "Ga in the third atomic layer", "formula": "GaSi₁₂₂H₁₂", "forms_relaxed_by_dft": 2, "bonded_neighbours_Å": {"Ga28": "Si38 2.35, Si42 2.35, Si40 2.35, Si16 2.38"}, "loewdin_charges_e": {"Ga28": -0.21, "mean of all atoms": 0.04}, "moments_muB": {"cell": 1.0, "Si3": 0.58}, "gap_eV": {"r²SCAN+rVV10": 0.67, "HSE06-D3(BJ)": 0.98}, "band_edges_from_the_vacuum_eV": {"r²SCAN+rVV10": {"highest_filled": -4.99, "lowest_empty": -4.33}, "HSE06-D3(BJ)": {"highest_filled": -5.11, "lowest_empty": -4.14}}, "dipole_e_Å": -0.08, "positions_Å": "Si16 10.00 1.93 19.59; Ga28 10.00 1.92 17.21; Si38 11.15 -0.10 16.89; Si40 7.66 1.92 16.89; Si42 11.15 3.95 16.89"}, {"state": "Ga in the sixth atomic layer", "formula": "GaSi₁₂₂H₁₂", "forms_relaxed_by_dft": 2, "bonded_neighbours_Å": {"Ga66": "Si55 2.38, Si54 2.38, Si52 2.38, Si78 2.38"}, "loewdin_charges_e": {"Ga66": -0.26, "mean of all atoms": 0.04}, "moments_muB": {"cell": 1.0, "Si11": 0.58}, "gap_eV": {"r²SCAN+rVV10": 0.46, "HSE06-D3(BJ)": 0.74}, "band_edges_from_the_vacuum_eV": {"r²SCAN+rVV10": {"highest_filled": -4.73, "lowest_empty": -4.27}, "HSE06-D3(BJ)": {"highest_filled": -4.81, "lowest_empty": -4.07}}, "dipole_e_Å": 0.21, "positions_Å": "Si52 7.73 1.90 14.53; Si54 11.13 3.87 14.53; Si55 7.76 5.78 14.61; Ga66 8.87 3.85 13.79; Si78 8.88 3.84 11.41"}]}, "notes_on_the_results": {"doubts": ["In the deep reference an unpaired carrier is trapped on Si11, 9.7 Å from the dopant. So that is no neutral dopant in the bulk, and each value depends on the reference's depth, through the two charges' attraction."]}, "run_times": ["r²SCAN+rVV10 relaxation in our DFT code, with the learned potential PET-MAD choosing the steps, 9 runs (135 atoms): 545 to 3,065 s each on 16 vCPUs (AMD EPYC, Intel Xeon).", "r²SCAN+rVV10 single point in our DFT code, with a search for lower electronic states, 9 runs (135 atoms): 174 to 1,532 s each on 16 vCPUs (AMD EPYC, Intel Xeon).", "rev-vdW-DF2 single point in our DFT code, with a search for lower electronic states, 6 runs (135 atoms): 121 to 207 s each on 16 vCPUs (AMD EPYC, Intel Xeon).", "RPBE single point in our DFT code, with a search for lower electronic states, 6 runs (135 atoms): 87 to 442 s each on 16 vCPUs (AMD EPYC, Intel Xeon, Intel Xeon 6975P-C).", "HSE06-D3(BJ) single point in our DFT code, with a search for lower electronic states, 6 runs (135 atoms): 21 to 33 s each on one H100."]}